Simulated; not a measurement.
{"formula": "TlTaOBr2Cl2", "space_group": "C2", "property": "Bader charges", "method": {"name": "r²SCAN+rVV10, with Bader's analysis of the density", "program": "our DFT code", "known_error": "In our tests on over 100 crystals, our DFT code's and VASP's mean charges of an element differed by 0.01 e in the median, and by about 0.3 e at most, in perchlorates, where our DFT code's match a calculation with all the electrons."}, "notes": ["A Bader charge is not an oxidation state: in a salt it's usually smaller, and in an alloy it also counts how the atoms share the space.", "Our own script averages the atoms' charges, and gives any maximum of the density on a bond between two like atoms of a non-metal or metalloid to those atoms.", "The values leave out spin–orbit coupling.", "The remaining notes are on the crystal's structure and ground state.", "The gap of a halide in r²SCAN+rVV10 is typically 25 to 35% too narrow, by our tests."], "structure": {"cell": {"a": 12.579, "b": 3.881, "c": 7.606, "beta": 107.85}, "sites": [["Tl", "2a", 0, 0, 0], ["Ta", "2b", 0, 0.4719, 0.5], ["O", "2b", 0, 0.9982, 0.5], ["Br", "4c", 0.1542, 0.5055, 0.8091], ["Cl", "4c", 0.136, 0.5064, 0.3412]], "relaxed_in": "r²SCAN+rVV10", "starting_structure": "a calculated one from the Open Quantum Materials Database"}, "values": {"mean_charges_e": {"Tl": 0.74, "Ta": 2.69, "O": -1.16, "Br": -0.54, "Cl": -0.6}, "mean_basin_volumes_Å3": {"Tl": 28.6, "Ta": 10.7, "O": 14.4, "Br": 33.1, "Cl": 28.5}}, "ground_state": {"method": "r²SCAN+rVV10", "program": "our DFT code", "energy_above_hull_meV_per_atom": 0, "magnetic_order": "none"}, "run_times": {"this_property": ["Our DFT code, r²SCAN+rVV10 single point with Bader charges (7 atoms, 225 k-points): 13 s on 4 vCPUs (AMD EPYC)."]}}